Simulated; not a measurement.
{"formula": "Li3BiO3", "space_group": "P-1", "property": "orbital make-up of the electronic states", "method": {"name": "r²SCAN, with Löwdin's projections of the states", "program": "our DFT code", "known_error": "In our tests on 61 crystals, our DFT code and VASP agreed within 0.05 eV on a centre and 1 point on a share nine times in ten, but another choice of orbitals often changes a share by 10 to 60% of itself, and typically moves a centre by 0.1 eV, or by 0.3 for an early metal's d and 0.7 for a metal's p."}, "notes": ["Our DFT code projects the states on free atoms' orbitals, made orthogonal by Löwdin's method, and our own script averages over energy, so counts and shares are approximate.", "A shell's centre is the mean energy of the middle 80% of its filled states, over all its element's atoms, and its marks are the means around their 10% and 90% points. Its count includes its share of the bonds, so a formally empty shell has one too.", "What a shell has below the lowest energy that is counted, as in the 2s bands of N, O and F, is left out, so its count can be short.", "Energies are from the valence-band top, and states are counted down to −12 eV, or −17 for Bi 6s. A shell may have gaps between its marks, so its centre is a mean and needn't be a level. Weight in a distant band can pull a mark far out, and the centre too.", "The shares of the highest filled and the lowest empty state are means over any states that are degenerate with them. Those within 0.3 eV can differ, since a flatter band nearby can outweigh that state.", "The rest of the states lies in shells that aren't named, such as most elements' outer s, or in no orbital, as between the atoms. Most metals' empty p shells aren't projected on, so their neighbours' counts and shares take in part of that weight.", "These states are calculated without spin–orbit coupling, which would split Bi 6p."], "structure": {"cell": {"a": 8.982, "b": 9.23, "c": 9.681, "alpha": 65.66, "beta": 72.61, "gamma": 88.91}, "sites": [["Li", "2i", 0.0024, 0.3725, 0.1106], ["Li", "2i", 0.0236, 0.7805, 0.445], ["Li", "2i", 0.0237, 0.2232, 0.9468], ["Li", "2i", 0.0786, 0.9234, 0.6256], ["Li", "2i", 0.1511, 0.6081, 0.6553], ["Li", "2i", 0.1783, 0.9693, 0.1585], ["Li", "2i", 0.1571, 0.0623, 0.7887], ["Li", "2i", 0.186, 0.3527, 0.5942], ["Li", "2i", 0.3424, 0.8816, 0.3595], ["Li", "2i", 0.3994, 0.5868, 0.4972], ["Li", "2i", 0.4205, 0.0132, 0.9134], ["Li", "2i", 0.421, 0.1717, 0.566], ["Bi", "2i", 0.2194, 0.6443, 0.2276], ["Bi", "2i", 0.2491, 0.2101, 0.3063], ["Bi", "2i", 0.3393, 0.759, 0.7974], ["Bi", "2i", 0.343, 0.3429, 0.8598], ["O", "2i", 0.0341, 0.2955, 0.3177], ["O", "2i", 0.0273, 0.7744, 0.2357], ["O", "2i", 0.1182, 0.836, 0.8398], ["O", "2i", 0.1298, 0.448, 0.8828], ["O", "2i", 0.1486, 0.9852, 0.3625], ["O", "2i", 0.1972, 0.5826, 0.4618], ["O", "2i", 0.2117, 0.1636, 0.542], ["O", "2i", 0.2195, 0.1207, 0.9466], ["O", "2i", 0.3595, 0.7464, 0.5828], ["O", "2i", 0.3758, 0.852, 0.142], ["O", "2i", 0.3864, 0.3639, 0.632], ["O", "2i", 0.4606, 0.9798, 0.7237]], "relaxed_in": "r²SCAN", "starting_structure": "a measured one from the Crystallography Open Database"}, "values": {"filled_shells": {"Bi 6s": {"electrons_per_atom": 1.5, "centre_eV": -8.27, "lower_mark_eV": -9.2, "upper_mark_eV": -1.9}, "Bi 6p": {"electrons_per_atom": 1.7, "centre_eV": -2.99, "lower_mark_eV": -4.3, "upper_mark_eV": -1.0}, "O 2p": {"electrons_per_atom": 5.2, "centre_eV": -1.8, "lower_mark_eV": -3.6, "upper_mark_eV": -0.6}}, "shares_within_0.3_eV_of_the_valence_band_top_percent": {"O 2p": 76, "Bi 6s": 11, "Bi 6p": 9, "the rest": 4}, "shares_within_0.3_eV_of_the_conduction_band_bottom_percent": {"Bi 6p": 52, "O 2p": 29, "Bi 6s": 1, "the rest": 18}, "shares_of_the_highest_filled_state_percent": {"O 2p": 74, "Bi 6s": 14, "Bi 6p": 9, "the rest": 3}, "shares_of_the_lowest_empty_state_percent": {"Bi 6p": 51, "O 2p": 26, "Bi 6s": 1, "the rest": 21}}, "ground_state": {"method": "r²SCAN", "program": "our DFT code", "energy_above_hull_meV_per_atom": 0, "magnetic_order": "none"}, "notes_on_the_results": {"notes": ["The remaining notes are on the crystal's structure and ground state.", "Without spin–orbit coupling, a wide gap in r²SCAN of an oxide of Bi is typically within about 10% of the measured edge of absorption."]}, "run_times": {"this_property": ["Our DFT code, r²SCAN single point with density of states (56 atoms, 3×3×3 k-mesh, 7×7×7 k-mesh for the density of states): 5.1 min on 16 vCPUs (Intel Xeon)."]}}